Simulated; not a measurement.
{"formula": "CuAuZn3", "space_group": "P2_1/m", "property": "Bader charges", "method": {"name": "r²SCAN, with Bader's analysis of the density", "program": "our DFT code", "known_error": "In our tests on over 100 crystals, our DFT code's and VASP's mean charges of an element differed by 0.01 e in the median, and by about 0.3 e at most, in perchlorates, where our DFT code's match a calculation with all the electrons."}, "notes": ["Sites are numbered by element in the order of the structure's list, and are given only where an element's atoms differ by 0.05 e or more.", "A Bader charge is not an oxidation state: in a salt it's usually smaller, and in an alloy it also counts how the atoms share the space.", "Our own script averages the atoms' charges, and gives any maximum of the density on a bond between two like atoms of a non-metal or metalloid to those atoms.", "Electrons between the atoms, as in an electride, count as an atom's unless the density has a maximum there.", "The values leave out spin–orbit coupling."], "values": {"mean_charges_e": {"Cu": -0.17, "Au": -0.62, "Zn": 0.26}, "charges_of_unlike_sites_e": {"Zn1": 0.14, "Zn2": 0.32}, "mean_basin_volumes_Å3": {"Cu": 13.0, "Au": 20.9, "Zn": 12.8}}, "structure": {"cell": {"a": 4.172, "b": 5.337, "c": 6.789, "beta": 106.65}, "sites": [["Cu", "2e", 0.2042, 0.25, 0.4052], ["Au", "2e", 0.1161, 0.25, 0.0101], ["Zn", "2e", 0.798, 0.25, 0.6135], ["Zn", "4f", 0.3622, 0.5054, 0.7513]], "relaxed_in": "r²SCAN", "starting_structure": "a calculated one from the Alexandria database"}, "ground_state": {"method": "r²SCAN", "program": "our DFT code", "energy_above_hull_meV_per_atom": 58, "magnetic_order": "none"}, "run_times": {"this_property": ["Our DFT code, r²SCAN single point with Bader charges (10 atoms, 600 k-points): 28 s on 16 vCPUs (Intel Xeon)."]}}